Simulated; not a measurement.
{"formula": "Sc5Ge3", "space_group": "P6_3/mcm", "property": "core-level shift in X-ray photoemission", "of": {"line": "Sc 2p", "reference": "scandium, in space group 194"}, "method": {"name": "r²SCAN without spin–orbit coupling, with a core electron lifted to the Fermi level on one atom in a supercell of 96 atoms, and the valence electrons relaxed (ΔSCF). Our own script subtracts the reference crystal's result", "program": "VASP 6.6.1", "known_error": "In our tests on 43 lines of metals it missed the measured shifts by 0.3 eV on average, and Pd's and Pt's in intermetallics were about 0.6 too high."}, "notes": ["The sites of Sc are numbered as the structure lists them, and a value without a site is the mean over its atoms.", "A positive shift is a higher binding energy than the reference's. The initial-state part is from the level's depth in the ground state, and the screening part is positive where the hole is screened less well than in the reference. Satellites, vibrations and surfaces are left out.", "The level's depth is from the crystal's own cell, and the screening part from two runs of the supercell with the same settings, with the hole and without. There the hole's atom is a species of its own, and the others may have softer PAW files.", "The reference was calculated at its measured structure."], "values": {"binding_energy_from_the_fermi_level_eV": 398.58, "binding_energy_shift_eV": 0.28, "initial_state_part_eV": 0.18, "screening_part_eV": 0.09, "binding_energy_from_the_fermi_level_by_site_eV": {"Sc1": 398.46, "Sc2": 398.66}, "binding_energy_shift_by_site_eV": {"Sc1": 0.16, "Sc2": 0.36}, "initial_state_part_by_site_eV": {"Sc1": 0.07, "Sc2": 0.26}, "screening_part_by_site_eV": {"Sc1": 0.09, "Sc2": 0.1}, "counted_from": "the Fermi level", "reference_counted_from": "the Fermi level"}, "structure": {"cell": {"a": 7.936, "c": 5.902}, "sites": [["Sc", "4d", "1/3", "2/3", 0], ["Sc", "6g", 0.2412, 0, 0.25], ["Ge", "6g", 0.607, 0, 0.25]], "relaxed_in": "r²SCAN", "starting_structure": "a calculated one from the Materials Project"}, "ground_state": {"method": "r²SCAN", "program": "our DFT code", "energy_above_hull_meV_per_atom": 0, "magnetic_order": "none"}, "run_times": {"this_property": ["VASP, r²SCAN ground state with its core levels, 2 runs: 26 s (2 atoms, 5,200 k-points) and 6.1 min (16 atoms, 441 k-points) on 16 vCPUs (AMD EPYC).", "VASP, r²SCAN ΔSCF core-level binding energy from a ground state and a core-hole run, 3 runs: from 11 min (36 atoms, 48 k-points) to 30 min (96 atoms, 3×3×3 k-mesh) on 16 vCPUs, summing to 70 min.", "Together these used 20 vCPU-hours.", "Its runs, timed or not, include those on its reference."]}}